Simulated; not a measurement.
{"formula": "ScZr2In", "space_group": "I4/mmm", "property": "altermagnetism and spin splitting", "method": {"name": "r²SCAN", "program": "dft", "known_error": "Its classing of a given order agreed with a second analysis for all 137 antiferromagnets in our tests, so it is as sure as the calculated order and structure."}, "caution": "The crystal's structure or ground state is in some doubt; see the notes after the results.", "values": {"is_altermagnet": false, "largest_spin_moment_within_a_sphere_μB": 0.26}, "structure": {"cell": {"a": 4.367, "c": 9.447}, "sites": [["Sc", "2a", 0, 0, 0], ["Zr", "4d", 0, 0.5, 0.25], ["In", "2b", 0, 0, 0.5]], "relaxed_in": "r²SCAN", "starting_structure": "a calculated one from the Alexandria database"}, "ground_state": {"method": "r²SCAN", "program": "dft", "energy_above_hull_meV_per_atom": 30, "magnetic_order": "antiferromagnetic"}, "notes_on_the_results": {"notes": ["In the calculated order, spins are parallel out to 4.37 Å, and opposed in all of the Sc–Sc pairs at 5.64 Å and in none at 6.18 Å. The real crystal's pattern can be another.", "It isn't an altermagnet, since a translation takes one spin's atoms to the other's, which makes the two spins' bands the same at every k-point. None of the orders that were searched is one.", "The remaining notes are on the crystal's structure and ground state.", "DFT often gives a metal weak moments that the real one lacks, so this one's may not be real."]}}